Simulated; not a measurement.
{"formula": "C5H5N3O", "space_group": "P2_1/c", "property": "spin–orbit splittings at the band edges", "method": {"name": "r²SCAN with spin–orbit coupling", "program": "dft", "known_error": "In our tests on 11 semiconductors with no atom heavier than tellurium, r²SCAN's split-off energies were typically 5% under the measured ones (in Carrier and Wei, arXiv:cond-mat/0403409), while its gaps are usually too narrow, and its spin splittings have had only one test against measurement (Sakano et al., arXiv:1205.3005)."}, "notes": ["The bands, and so the gap, were made self-consistent with spin–orbit coupling, with no atom moved.", "The crystal has an inversion, which with time reversal keeps every level twofold, so no band's spins are split.", "Coordinates of k are in the reciprocal axes of the conventional cell.", "The remaining notes are on the crystal's structure and ground state.", "In a crystal of molecules, the gap in r²SCAN+rVV10 was typically 35 to 45% narrower than by G₀W₀ in our tests."], "values": {"r²SCAN_gap_without_the_coupling_eV": 3.03, "r²SCAN_gap_with_the_coupling_eV": 3.03, "valence_top_at": "Γ", "conduction_bottom_at": "zone-boundary point k = (0.5, 0, 0)", "valence_spin_splitting_meV": 0, "valence_spin_splitting_coefficient_α_eV_Å": 0, "conduction_spin_splitting_meV": 0, "conduction_spin_splitting_coefficient_α_eV_Å": 0}, "structure": {"cell": {"a": 7.522, "b": 7.194, "c": 9.584, "beta": 101.62}, "sites": [["C", "4e", 0.0656, 0.1298, 0.343], ["C", "4e", 0.1161, 0.269, 0.4434], ["C", "4e", 0.2432, 0.2226, 0.5641], ["C", "4e", 0.2646, 0.5671, 0.977], ["C", "4e", 0.3534, 0.7434, 0.4921], ["H", "4e", 0.0396, 0.6555, 0.2507], ["H", "4e", 0.0573, 0.0937, 0.9268], ["H", "4e", 0.288, 0.1772, 0.1486], ["H", "4e", 0.4031, 0.7612, 0.7104], ["H", "4e", 0.4987, 0.5691, 0.6366], ["O", "4e", 0.3575, 0.6487, 0.3844], ["N", "4e", 0.142, 0.5384, 0.8577], ["N", "4e", 0.3172, 0.0536, 0.5826], ["N", "4e", 0.426, 0.6898, 0.6237]], "relaxed_in": "r²SCAN+rVV10", "starting_structure": "a measured one from the Crystallography Open Database"}, "ground_state": {"method": "r²SCAN+rVV10", "program": "dft", "energy_above_hull_meV_per_atom": 195, "magnetic_order": "none"}, "notes_on_the_results": {"notes": ["Without the coupling, neither edge is a threefold level that lies clear of the other bands, so no split-off energy is given.", "The remaining notes are on the crystal's structure and ground state.", "Its volume ends 8% smaller than in the measured structure from which it began. The calculation leaves out thermal and zero-point expansion."]}, "run_times": {"this_property": ["r²SCAN single point, 2 runs (56 atoms): 7 s (24 k-points) and 21 s (80 k-points) on 16 vCPUs (Intel Xeon).", "r²SCAN single point with band energies, 3 runs (56 atoms, 24 k-points): from 15 s (bands at 27 k-points) to 20 s (bands at 44 k-points) on 16 vCPUs, summing to 51 s.", "r²SCAN+SOC single point with band energies (56 atoms, 24 k-points, with a search for the band edges over many further k-points): 30 s on 16 vCPUs (Intel Xeon).", "Together these used 29 vCPU-minutes."]}}